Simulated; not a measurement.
{"reaction": "[HfF₄(H₂O)₄] + F⁻ ⇌ [HfF₅(H₂O)₂]⁻ + 2 H₂O", "what": "Binding of F⁻, to give Hf(IV) with 5 × fluoride, at a net charge of −1", "ligand": {"name": "fluoride", "as_a_neutral_molecule": "HF", "SMILES_without_its_movable_protons,_and_with_its_donors_numbered": "[F-:1]"}, "about": "An equilibrium in water at 25 °C and infinite dilution, of the sort that decides what wet etches, cleans and polishes dissolve and keep in solution. A complex here has one central atom, and is given in its lowest form found, with whatever number of bound waters that has. Ions and ligands are crossed to fill series, so many of these species would really precipitate, polymerise or react further, or form too slowly to be seen, and none of that is considered.", "series": ["Binding of F⁻, to give M(IV) with 5 × fluoride, at a net charge of −1", "Binding of L, with a charge of −1, to give Hf(IV) with 5 × L, at a net charge of −1", "Binding of F⁻, to give Hf(IV) with n × fluoride, at a net charge of +4 − n"], "method": {"solvent": "There are two models of the water, both inside a continuum. The fuller one gives each solute 12 explicit outer waters, beyond any that are bound to its centre. The other has no outer waters. The continuum has no hydrogen bonds, and hydrates small or highly charged ions too weakly, so without outer waters a reaction that neutralises charge is often too favourable by many powers of ten.", "structures": "The learned potential OrbMol-v2, with a cheap continuum and corrections from DFT, searched the number of bound waters, the donors, the protons' places, the shape and the conformation. The lowest forms were then relaxed in B3LYP-D4 by PySCF, in C-PCM water with SMD's radii, with def2-SVP on H to F, def2-TZVP on heavier atoms (less the main groups' f functions), and diffuse functions on N, chalcogens and halogens. They were ranked by their free energy in ωB97M-V, the main method, less 8 kJ/mol for each bound water, which is our estimate of its gain from outer waters. The lowest was given outer waters, as were any close second and any likely form with one or two more bound waters, which may last only among outer ones. The lowest of those was then taken, by that method and the potential's vibrations, or by DFT's own where those were in doubt. It's used in every method. The model with no outer waters uses the form from which that cluster was begun, which needn't be its own lowest. Except under its clusters, a species is described below as it is with no outer waters.", "outer_waters": "The learned potential searched about 250 arrangements of the outer waters on that form, and B3LYP-D4 relaxed the whole of the likeliest cluster in which the solute keeps its protons and ligands. Its vibrations are from one-sided differences of DFT's forces, less the potential's estimate of their anharmonic error. A solute X has the chemical potential of X(H₂O)₁₂, less that of (H₂O)₁₂ at a twelfth of the liquid's concentration. One minimum so stands for the liquid's many arrangements. Bound waters may come off as it relaxes, which leaves more than 12 outer ones, and those further ones are subtracted at water's own chemical potential. The solute's conformation isn't searched again among the waters, so it may keep an inner hydrogen bond that they would really open. A free ligand, or an ion with only water's ligands, usually has the mean of two or three independent searches. Any CCSD(T) value with outer waters is ωB97M-V's, plus what CCSD(T) changes in the reaction without them, in which each proton is for this counted as H₃O⁺ less H₂O. There is none if a species has another form among the waters.", "free_energies": "All methods share the terms for nuclear motion: a rigid rotor with B3LYP-D4's unscaled harmonic vibrations, from differences of its forces, with Grimme's free-rotor entropy for modes under about 100 cm⁻¹. Small imaginary wavenumbers, which waters' nearly free turns often give, count as real. The terms include the spin's multiplicity and the symmetry number, which for a complex and its clusters is that of its donors on the nearest ideal polyhedron, halved if it's chiral and its ligand isn't. A linear complex has the whole molecule's, if that is larger. Other forms, conformers and orbital degeneracy aren't counted. Solutes are at 1 mol/L, and water is the pure liquid.", "stand_ins": "So it searched again, with a closed-shell element standing in for the centre, for the outer waters of [HfF₄(H₂O)₄], and for the forms and outer waters of [HfF₅(H₂O)₂]⁻. DFT relaxed both results with the real element, and the second was taken if it was clearly lower or a new form.", "energies": "Final energies are single points by PySCF, in the def2-TZVPD basis with density fitting, in SMD's continuum of water at 25 °C, with SMD18's radii for Br and I and at least 2 Å for each metal. Elements past Kr have def2's scalar-relativistic core potentials, and there is no other relativity, no spin–orbit coupling and no counterpoise correction. The second continuum is C-PCM, with 1.2 times the van der Waals radii (1.32 Å for H, and at least 2.4 Å for metals) and no surface tensions. The values in a vacuum are on the same structures. There most ions with two or more negative charges don't bind their last electrons, which only the basis holds in. CCSD(T) is a composite estimate of its basis limit in a vacuum, with ωB97M-V's solvation energy added: Hartree–Fock in quadruple zeta, MP2's correlation extrapolated from triple and quadruple zeta (both by PySCF), and Psi4's DLPNO-CCSD(T) less its local MP2 in triple zeta, with its normal cut-offs, but for a tight one on pairs and looser ones on triples. The bases are jun-cc-pV(n+d)Z for H, B to F and Al to Cl, cc-pwCVnZ for the d block, and aug-cc-pwCVnZ less its highest diffuse shell for the heavier p block, with core potentials from Cu on. The d block's outer cores and the heavier p block's d shells are correlated, and other cores are frozen. On 14 small reactions of ours, the local approximation was 0.014 eV (0.6% of their mean size) from canonical CCSD(T) on average, and at most 0.04 eV (3%), and bound every complex a little too weakly.", "water": "With outer waters, a water molecule's chemical potential is the step from (H₂O)₁₂ to (H₂O)₁₃, by the means of about 16 searches of each. Without them, it's that of one molecule in the continuum, at 55.34 mol/L.", "properties": "Charges, spins and Wiberg's bond orders are of ωB97M-V's orbitals in SMD, in intrinsic atomic orbitals that are built on the free atoms' Hartree–Fock orbitals. The frontier levels are that calculation's too, where the lowest empty one is often a diffuse state, and the dipole is about the centre of mass.", "tests": "Of 464 species that were searched again with twice the starts, 13 came out over 14 kJ/mol lower with outer waters, which is 2.5 powers of ten in a constant, and 13 as much higher. The largest fall was 25 kJ/mol. Of 925 searches of outer waters on ions that had several, 1 ended over 25 kJ/mol above their middle one, or the lower of two. Such a stray is left out, but wouldn't be noticed in a complex with a ligand, which nearly always has only one. In 189 reactions with no outer waters, ωB97M-V/def2-QZVPPD was 2.9 kJ/mol from the main method on average (4.2% of their free energies' mean size). In 189 reactions with no outer waters, ωB97M-V by Psi4 was 0.9 kJ/mol from the main method on average (1.3% of their free energies' mean size).", "runs": "The runs below include those on rival forms, whose warnings needn't apply to the forms that are used."}, "results": [{"model": "with 12 outer waters", "equation": "[HfF₄(H₂O)₄] + F⁻ ⇌ [HfF₅(H₂O)₂]⁻ + 2 H₂O", "known_error": "Against 553 binding constants that were measured, or follow from measured constants, ωB97M-V's values with 12 outer waters were 2.5 powers of ten off on average (50% of their mean size), with a mean error of +1.8. The other methods' average misses were: PBE0-D3(BJ) 3.3, r²SCAN-D4 2.9, CCSD(T) 2.5 (on 131). Between like-charged cases that differ only in the ion or the ligand, the 2741 changes were off by 67% of their measured mean size, and 92% of the 1754 of a power of ten or more had the right sign. Within one oxidation state, the 2708 changes were off by 67% of their measured mean size, and 92% of the 1736 of a power of ten or more had the right sign. The check of ωB97M-V, whose marks were 2 powers of ten, 50% and 85%, was missed. For the 270 with a ligand that we class, like this one, as binding by one donor, the mean error was +0.3, with a standard deviation of 1.9. For the 16 with this case's charges, the mean error was −0.1, with a standard deviation of 2.0. For the 44 with this ligand, the mean error was +0.1, with a standard deviation of 1.5. Too few have this ion to give an error for those.", "scatter": "Independent searches of one solute's outer waters scatter by about 6 kJ/mol, which here is a standard deviation of about 1.5 in the value.", "log₁₀ K of binding": {"ωB97M-V": 5.3, "PBE0-D3(BJ)": 6.5, "r²SCAN-D4": 5.1, "CCSD(T)": 7.6}, "agreement": "The 4 methods agree in sign, and span 2.5, or 47% of ωB97M-V's value. They share the structures and the model of the water, whose errors aren't in that spread."}, {"model": "with no outer waters", "equation": "[HfF₄(H₂O)₄] + F⁻ ⇌ [HfF₅(H₂O)₂]⁻ + 2 H₂O", "known_error": "Against 553 binding constants that were measured, or follow from measured constants, ωB97M-V's values with no outer waters were 9.3 powers of ten off on average (185% of their mean size), with a mean error of +9.3. The other methods' average misses were: PBE0-D3(BJ) 10.0, r²SCAN-D4 10.1, LC-ωPBE-D3(BJ) 10.4, CCSD(T) 9.1 (on 188). Between like-charged cases that differ only in the ion or the ligand, the 2741 changes were off by 121% of their measured mean size, and 93% of the 1754 of a power of ten or more had the right sign. Within one oxidation state, the 2708 changes were off by 120% of their measured mean size, and 93% of the 1736 of a power of ten or more had the right sign. The check of ωB97M-V, whose marks were 2 powers of ten, 50% and 85%, was missed. For the 270 with a ligand that we class, like this one, as binding by one donor, the mean error was +6.9, with a standard deviation of 5.1. For the 16 with this case's charges, the mean error was +8.7, with a standard deviation of 4.2. For the 44 with this ligand, the mean error was +14.4, with a standard deviation of 3.7. Too few have this ion to give an error for those.", "log₁₀ K of binding": {"ωB97M-V": 20.0, "PBE0-D3(BJ)": 21.0, "r²SCAN-D4": 20.6, "LC-ωPBE-D3(BJ)": 20.7, "CCSD(T)": 22.3}, "agreement": "The 5 methods agree in sign, and span 2.3, or 12% of ωB97M-V's value. They share the structures and the model of the water, whose errors aren't in that spread.", "in_another_continuum": {"ωB97M-V in C-PCM": 20.5}}], "free_energy's_parts_kJ_per_mol": {"ωB97M-V energy in a vacuum": -195.3, "ωB97M-V SMD solvation": 119.5, "B3LYP-D4 nuclear motion, with spin and symmetry": -38.2, "total with no outer waters": -114.0, "ωB97M-V change to the model with outer waters": 83.9, "total with 12 outer waters": -30.1}, "species": [{"species": "[HfF₄(H₂O)₄]", "spin": "singlet", "coordination_number": 8, "shape": "dodecahedral", "bonds_to_the_centre": [{"donor": "F", "B3LYP-D4_lengths_Å": [2.015, 2.017, 2.017, 2.019], "ωB97M-V_bond_orders": [0.61, 0.61, 0.61, 0.61]}, {"donor": "H₂O", "B3LYP-D4_lengths_Å": [2.382, 2.383, 2.407, 2.407], "ωB97M-V_bond_orders": [0.28, 0.28, 0.27, 0.27]}], "ωB97M-V_charges_e": {"Hf": 1.83, "F, on average": -0.62, "H₂O, on average": 0.16}, "most_positive_proton": {"on": "O", "ωB97M-V_charge_e": 0.431, "B3LYP-D4_bond_length_Å": 0.971}, "ωB97M-V_levels_eV": {"highest filled": -11.89, "lowest empty": 0.645}, "ωB97M-V_dipole_D": 4.36, "ωB97M-V_SMD_solvation_energy_kJ_per_mol": -143.8, "CCSD_T1_diagnostic": 0.0136, "B3LYP-D4_zero_point_energy_kJ_per_mol": 278.4, "symmetry_number": 4, "searched": {"relaxations by the learned potential": 352, "constitutions ranked by DFT": 16, "forms that DFT began to relax": 9}, "other_forms": [{"form": "[HfF₄(H₂O)₂]", "spin": "singlet", "shape": "octahedral", "donors": {"F": 4, "H₂O": 2}, "free_energy_above_it_with_no_outer_waters_kJ_per_mol": {"ωB97M-V": -26.5, "PBE0-D3(BJ)": -40.1, "r²SCAN-D4": -24.0, "LC-ωPBE-D3(BJ)": -41.8}}, {"form": "[HfF₄(H₂O)₃]", "spin": "singlet", "shape": "capped trigonal prismatic", "donors": {"F": 4, "H₂O": 3}, "free_energy_above_it_with_no_outer_waters_kJ_per_mol": {"ωB97M-V": -11.1, "PBE0-D3(BJ)": -18.6, "r²SCAN-D4": -10.6, "LC-ωPBE-D3(BJ)": -18.8}}], "forms_compared_with_outer_waters": {"about": "Each is from its own search, and as DFT left it. Their free energies are by ωB97M-V and B3LYP-D4's vibrations, since the learned potential's were in doubt here.", "forms": [{"form": "[HfF₄(H₂O)₄]", "spin": "singlet", "shape": "dodecahedral", "donors": {"F": 4, "H₂O": 4}, "free_energy_kJ_per_mol": 0}, {"form": "[HfF₄(H₂O)₂]", "spin": "singlet", "shape": "octahedral", "donors": {"F": 4, "H₂O": 2}, "free_energy_kJ_per_mol": 8}]}, "its_clusters_with_outer_waters": [{"hydrogen_bonds_given_to_the_outer_waters": 5, "hydrogen_bonds_taken_from_them": 6, "ωB97M-V_charge_on_them_e": 0.11, "B3LYP-D4_bonds_to_the_centre_Å": {"F": [2.035, 2.039, 2.058, 2.059], "H₂O": [2.328, 2.331, 2.345, 2.356]}, "ωB97M-V_chemical_potential_less_that_with_no_outer_waters_kJ_per_mol": -27.1}]}, {"species": "F⁻", "spin": "singlet", "ωB97M-V_most_negative_donor's_charge_e": -1.0, "ωB97M-V_levels_eV": {"highest filled": -10.196, "lowest empty": 3.901}, "ωB97M-V_dipole_D": 0.0, "ωB97M-V_SMD_solvation_energy_kJ_per_mol": -358.7, "CCSD_T1_diagnostic": 0.0207, "B3LYP-D4_zero_point_energy_kJ_per_mol": 0.0, "symmetry_number": 1, "its_clusters_with_outer_waters": [{"hydrogen_bonds_given_to_the_outer_waters": 0, "hydrogen_bonds_taken_from_them": 5, "ωB97M-V_charge_on_them_e": -0.36, "ωB97M-V_chemical_potential_less_that_with_no_outer_waters_kJ_per_mol": -73.5}, {"hydrogen_bonds_given_to_the_outer_waters": 0, "hydrogen_bonds_taken_from_them": 4, "ωB97M-V_charge_on_them_e": -0.35, "ωB97M-V_chemical_potential_less_that_with_no_outer_waters_kJ_per_mol": -68.4}, {"hydrogen_bonds_given_to_the_outer_waters": 0, "hydrogen_bonds_taken_from_them": 4, "ωB97M-V_charge_on_them_e": -0.33, "ωB97M-V_chemical_potential_less_that_with_no_outer_waters_kJ_per_mol": -70.5}]}, {"species": "[HfF₅(H₂O)₂]⁻", "spin": "singlet", "coordination_number": 7, "shape": "pentagonal bipyramidal", "opposite_each_other": ["F and F", "F and H₂O", "F and H₂O"], "bonds_to_the_centre": [{"donor": "F", "B3LYP-D4_lengths_Å": [2.021, 2.021, 2.034, 2.034, 2.056], "ωB97M-V_bond_orders": [0.61, 0.6, 0.59, 0.59, 0.54]}, {"donor": "H₂O", "B3LYP-D4_lengths_Å": [2.351, 2.353], "ωB97M-V_bond_orders": [0.3, 0.3]}], "ωB97M-V_charges_e": {"Hf": 1.84, "F, on average": -0.63, "H₂O, on average": 0.17}, "most_positive_proton": {"on": "O", "ωB97M-V_charge_e": 0.431, "B3LYP-D4_bond_length_Å": 0.97}, "ωB97M-V_levels_eV": {"highest filled": -11.881, "lowest empty": 0.815}, "ωB97M-V_dipole_D": 5.59, "ωB97M-V_SMD_solvation_energy_kJ_per_mol": -321.4, "CCSD_T1_diagnostic": 0.0146, "B3LYP-D4_zero_point_energy_kJ_per_mol": 150.5, "symmetry_number": 2, "searched": {"relaxations by the learned potential": 704, "constitutions ranked by DFT": 24, "forms that DFT began to relax": 19}, "other_forms": [{"form": "[HfF₅(H₂O)]⁻", "spin": "singlet", "shape": "octahedral", "donors": {"F": 5, "H₂O": 1}, "free_energy_above_it_with_no_outer_waters_kJ_per_mol": {"ωB97M-V": -18.3, "PBE0-D3(BJ)": -25.7, "r²SCAN-D4": -16.8, "LC-ωPBE-D3(BJ)": -26.2}}], "B3LYP-D4_harmonic_wavenumbers_cm⁻¹": "57 65 113 137 154 169 180 192 206 216 220 261 270 286 292 300 306 436 440 461 461 534 562 574 1535 1538 3755 3756 3842 3843", "B3LYP-D4_atoms_Å": "Hf 0.000 0.000 0.000; F -1.532 0.595 1.175; F 1.552 -0.672 -1.107; F -1.078 0.395 -1.679; F 0.568 1.932 -0.291; F 0.328 -1.544 1.318; O 1.520 0.659 1.671; O -1.213 -1.904 -0.655; H 2.140 1.375 1.458; H 2.025 -0.046 2.106; H -2.015 -1.767 -1.184; H -1.426 -2.548 0.039", "forms_compared_with_outer_waters": {"about": "Each is from its own search, and as DFT left it. Their free energies are by ωB97M-V and the learned potential's vibrations, and are unsure by about 10 kJ/mol. ", "forms": [{"form": "[HfF₅(H₂O)₂]⁻", "spin": "singlet", "shape": "pentagonal bipyramidal", "donors": {"F": 5, "H₂O": 2}, "free_energy_kJ_per_mol": 0}, {"form": "[HfF₅(H₂O)]⁻", "spin": "singlet", "shape": "octahedral", "donors": {"F": 5, "H₂O": 1}, "free_energy_kJ_per_mol": 8}]}, "its_clusters_with_outer_waters": [{"hydrogen_bonds_given_to_the_outer_waters": 4, "hydrogen_bonds_taken_from_them": 7, "ωB97M-V_charge_on_them_e": -0.05, "B3LYP-D4_bonds_to_the_centre_Å": {"F": [2.029, 2.052, 2.055, 2.06, 2.086], "H₂O": [2.245, 2.261]}, "ωB97M-V_chemical_potential_less_that_with_no_outer_waters_kJ_per_mol": -32.1}], "the_first_cluster's_B3LYP-D4_atoms_Å": "Hf 0.000 0.000 0.000; F -1.133 1.050 1.362; F 1.203 -1.020 -1.276; F -1.178 0.343 -1.687; F 0.592 1.850 -0.670; F 0.405 -1.463 1.381; O 1.836 0.637 1.124; O -1.765 -1.411 0.066; H 2.311 1.491 0.942; H 2.413 0.081 1.711; H -2.662 -1.067 -0.205; H -1.916 -1.893 0.923; O -2.348 -2.558 2.458; H -3.281 -2.821 2.471; H -2.312 -1.712 2.971; O -0.530 4.189 -0.145; H -1.205 4.239 -0.842; H -0.150 3.288 -0.276; O -3.524 2.087 0.374; H -2.704 1.781 0.811; H -3.201 2.457 -0.479; O 3.265 2.897 0.727; H 3.756 3.128 1.530; H 2.811 3.733 0.451; O 2.003 5.218 -0.066; H 2.304 5.475 -0.950; H 1.052 4.969 -0.181; O -2.144 -0.081 3.616; H -1.743 0.379 2.846; H -1.483 -0.013 4.322; O -3.270 -0.478 -3.193; H -3.503 0.259 -3.777; H -2.442 -0.195 -2.745; O -4.209 -0.451 -0.555; H -4.088 -0.407 -1.529; H -4.070 0.474 -0.239; O -2.320 2.813 -2.061; H -1.834 1.961 -2.011; H -2.890 2.734 -2.840; O 3.549 -0.835 2.603; H 3.387 -0.807 3.558; H 3.270 -1.743 2.318; O 3.213 -2.817 -1.080; H 3.004 -3.567 -1.656; H 2.484 -2.173 -1.225; O 2.496 -3.144 1.595; H 1.655 -2.638 1.534; H 2.825 -3.144 0.666"}], "run_times": ["a search by a learned potential (OrbMol-v2, with a cheap continuum), with single points by B3LYP-D4 in C-PCM water in PySCF, 3 runs (3 to 17 atoms): 18 to 165 s each on 8 vCPUs (AMD EPYC, Intel Xeon).", "relaxation of the likeliest forms by B3LYP-D4 in C-PCM water, in PySCF, 3 runs (12 to 17 atoms): 84 to 748 s each on 8 vCPUs (AMD EPYC).", "a search by a learned potential (OrbMol-v2, with a cheap continuum), with single points and forces by B3LYP-D4 in C-PCM water in PySCF, 2 runs (15 to 17 atoms): 105 to 265 s each on 8 vCPUs (AMD EPYC).", "relaxation of the likeliest forms by B3LYP-D4 in C-PCM water, in PySCF, 2 runs (3 to 9 atoms): 17 to 223 s each on 4 vCPUs (AMD EPYC).", "vibrations by B3LYP-D4 in C-PCM water, in PySCF, 3 runs (3 to 11 atoms): 5 to 261 s each on 4 vCPUs (AMD EPYC).", "def2-TZVPD single points in PySCF, in four functionals in SMD water, and in ωB97M-V also in C-PCM and a vacuum, 11 runs (1 to 17 atoms): 8 to 414 s each on 4 vCPUs (AMD EPYC, Intel Xeon).", "vibrations by B3LYP-D4 in C-PCM water, in PySCF, 3 runs (12 to 17 atoms): 150 to 252 s each on 16 vCPUs (AMD EPYC, Intel Xeon).", "a search of outer waters by a learned potential (OrbMol-v2, with a cheap continuum), 7 runs (37 to 53 atoms): 409 to 973 s each on 32 vCPUs (AMD EPYC, Intel Xeon).", "relaxation with outer waters by B3LYP-D4 in C-PCM water, in PySCF, 11 runs (37 to 53 atoms): 219 to 999 s each on 16 vCPUs (AMD EPYC, Intel Xeon).", "a search of outer waters by a learned potential (OrbMol-v2, with a cheap continuum), with a closed-shell stand-in for the centre, 4 runs (45 to 53 atoms): 977 to 1,548 s each on 32 vCPUs (AMD EPYC, Intel Xeon).", "def2-TZVPD single points in PySCF, in three functionals in SMD water, 4 runs (45 to 53 atoms): 687 to 1,307 s each on 16 vCPUs (AMD EPYC).", "vibrations with outer waters by B3LYP-D4 in C-PCM water, in PySCF, 9 runs (37 to 53 atoms): 590 to 2,312 s each on 32 vCPUs (AMD EPYC, Intel Xeon).", "single point by B3LYP-D4 in C-PCM water, in PySCF (1 atoms): 10 s on 4 vCPUs (AMD EPYC).", "def2-TZVPD single points in PySCF, in three functionals in SMD water, 3 runs (37 atoms): 510 to 528 s each on 8 vCPUs (AMD EPYC).", "a search by a learned potential (OrbMol-v2, with a cheap continuum and a closed-shell stand-in for the centre), with single points and forces by B3LYP-D4 in C-PCM water in PySCF, 2 runs (12 to 15 atoms): 69 to 124 s each on 8 vCPUs (Intel Xeon).", "a search for forms with more bound waters by a learned potential (OrbMol-v2, with a cheap continuum), with single points by B3LYP-D4 in C-PCM water in PySCF (15 atoms): 40 s on 8 vCPUs (AMD EPYC)."]}